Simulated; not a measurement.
{"formula": "YSF", "space_group": "P4/nmm", "property": "doping limits", "method": {"name": "r²SCAN supercells of the charged native defects, at one k-point, corrected for their size, and set against HSE06's band edges", "program": "VASP 6.6.1, with our DFT code for the band edges and the permittivity, and pydefect 0.10.1 for the correction", "known_error": "Where two crystals' limits differed by 0.75 eV or more, the one with the lower value had reached the higher measured carrier density in 26 of 26 p-type pairs, mostly against three oxides, and 36 of 47 n-type ones, and in wide gaps the limits can be too hopeful by 0.7 eV or more."}, "notes": ["The limits are from vacancies of Y, S and F; interstitial Y, S and F; the antisites F on S, F on Y, S on Y, Y on F, Y on S and S on F. Net charges are in brackets, with any spin. With its electrons paired, each is taken at its usual charges, or, if it has none, at growing charges of both signs, up to one that is too great for it, and beyond 4 only as far as its ions' full charges lead. Unpaired electrons are tried where one of those states has a level for them. A listed state needn't be the defect's stable one anywhere in the gap, and at a high charge may include carriers that the host traps beside it. The supercell has 48 atoms, and its images lie 10.2 Å apart. There, at one mean-value k-point, away from Γ, VASP relaxed 67 defect structures with PBEsol, and then, with r²SCAN, each defect's best at each charge that it held. A relaxation stops, often at its first step in the second functional, once it is predicted to gain under 4 meV more in the first or 8 meV in the second, and that gain is counted. One that runs out of steps may have up to 50 meV left. The size correction (after Kumagai and Oba) uses a static permittivity of 14.4 to 16.1 by axis.", "A limit is the Fermi level at which the first of these native defects costs nothing, and says nothing of whether a dopant dissolves or is shallow. The growth may be as rich in F as the element is at 0 K, and isn't limited by the hot gas.", "The remaining notes are on the crystal's structure and ground state.", "The gap in r²SCAN is typically 20 to 30% too narrow, by our tests."], "caution": "The crystal's structure or ground state is in some doubt; see the notes after the results.", "structure": {"origin_choice": 2, "cell": {"a": 3.777, "c": 6.822}, "sites": [["Y", "2c", 0.25, 0.25, 0.227], ["S", "2c", 0.25, 0.25, 0.6457], ["F", "2a", 0.75, 0.25, 0]], "relaxed_in": "r²SCAN", "starting_structure": "a calculated one from the Materials Project"}, "values": {"host_band_gap_eV": 2.28, "p_type_limit_above_valence_band_eV": 0.08, "n_type_limit_below_conduction_band_eV": -1.28, "growth_for_these_limits": "the best for each doping"}, "ground_state": {"method": "r²SCAN", "program": "our DFT code", "energy_above_hull_meV_per_atom": 0, "magnetic_order": "none"}, "notes_on_the_results": {"notes": ["Aligned by the mean electrostatic potential, HSE06's valence-band top lies 0.38 eV below r²SCAN's, and its conduction-band bottom 0.12 eV above r²SCAN's, whose gap is 1.78 eV with the supercell's settings. The chemical potentials are bounded by the crystal's competing phases, calculated in our DFT code with r²SCAN at 0 K. Any lower form of its own formula is ignored.", "p-type limit: 0.08 eV, counted from the valence-band top into the gap. With the Fermi level there, F on S (+) costs nothing. By HSE06's edges that is too near the edge to tell whether p-type doping is hindered. This is in the growth that favours p-type doping most, with chemical potentials, counted from the elements at 0 K, of −6.02 eV for Y, 0.00 eV for S and −4.03 eV for F, in equilibrium with elemental S and solid Y₂S₃ (structure by analogy). The limit depends on how stable solid Y₂S₃ really is, for which only a predicted structure was used.", "In that growth, with the Fermi level at the valence-band top, the formation energies, in the order in which the donors would pin it, are −0.08 eV for F on S (+), −0.06 eV for the F vacancy (+), −0.08 eV for the S vacancy (2+), 4.17 eV for Y on S (6+, spin 1/2), 4.16 eV for Y on S (5+), 3.87 eV for F on Y (4+), 4.50 eV for Y on S (4+, spin 1/2), 4.71 eV for Y on F (4+), 4.20 eV for interstitial Y (3+), 1.57 eV for interstitial F (+), 4.83 eV for F on Y (3+, spin 1/2), 1.79 eV for S on Y (+), 5.87 eV for Y on F (3+, spin 1/2), 4.67 eV for F on Y (2+), 7.61 eV for Y on S (3+) and 7.86 eV for Y on F (2+). Where a defect costs more at a greater charge, by these energies it never takes that charge with the Fermi level in the gap. For a lower form of F on Y (2+) there is only a rough estimate from PBEsol, by which it would pin the Fermi level later. F on S (+) has 2 Y at 2.36 Å, 4 F at 2.54 to 3.00 Å and 2 S at 3.25 Å, where S had 5 Y at 2.81 to 2.86 Å, 4 F at 3.07 Å and 4 S at 3.33 Å (of which 3 Y are now 3.16 to 3.38 Å away and 2 S are now 3.70 Å away), and lies 0.6 Å off the site.", "n-type limit: −1.28 eV, counted from the conduction-band bottom into the gap, and so inside the band. Only with the Fermi level there would the Y vacancy (3−) cost nothing. This is in the growth that favours n-type doping most, with chemical potentials, counted from the elements at 0 K, of −1.66 eV for Y, −2.96 eV for S and −5.43 eV for F, in equilibrium with solid YF₃ from the Materials Project and solid Y₅S₆ from Alexandria. The limit depends on how stable solid Y₅S₆ really is, for which only a predicted structure was used.", "In that growth, with the Fermi level at the conduction-band bottom, the formation energies, in the order in which the acceptors would pin it, are 3.84 eV for the Y vacancy (3−), 1.32 eV for the F vacancy (−), 8.45 eV for F on Y (4−), 2.21 eV for S on F (−), 12.54 eV for S on Y (5−), 5.61 eV for the Y vacancy (2−, spin 1/2), 8.81 eV for F on Y (3−, spin 1/2), 8.97 eV for S on Y (3−), 8.61 eV for F on Y (2−), 4.38 eV for interstitial F (−), 9.09 eV for interstitial S (2−), 9.34 eV for S on Y (2−, spin 1/2) and 9.38 eV for S on Y (−). Where a defect costs more at a greater charge, by these energies it never takes that charge with the Fermi level in the gap. Around the Y vacancy (3−), its 4 nearest F (at first 2.44 Å away) move about 0.2 Å outwards, and its 5 nearest S (at first 2.81 to 2.86 Å away) move about 0.05 Å outwards.", "F on Y (+), S on Y (3+), S on Y (2+) and F on Y (−) are left out, since each doesn't hold that charge here, and takes electrons from the valence band or from distant atoms. Y on S (+), the S vacancy (2−), the S vacancy (−), interstitial S (−), S on Y (4−), Y on F (2−), Y on F (−) and Y on S (−) are left out, since each doesn't hold that charge here, and gives electrons to the conduction band or to distant atoms. Whether a defect holds a charge was tested only in PBEsol or r²SCAN, so a state that is left out might be held with the Fermi level between r²SCAN's band edge and HSE06's. Both limits lie beyond r²SCAN's own band edges, so such a state could pin the Fermi level sooner. A hole or an electron in a wide orbital that is made of a band's own states is taken to move with that band's edge from r²SCAN to HSE06. The formation energies above include that change, which is 0.38 eV for Y on S (6+, spin 1/2) and 0.38 eV for the Y vacancy (2−, spin 1/2). Far inside a band, a charge state that wasn't calculated can form first. So may one that the defect doesn't hold at the band's edge. Such a limit can therefore be too hopeful, by up to about 1 eV.", "The remaining notes are on the crystal's structure and ground state.", "Only estimates put some other structures of this formula higher, so one may still be lower. They rest partly on a stored DFT result in our DFT code's r²SCAN, and partly on a structure that a learned potential relaxed, and DFT didn't."]}, "run_times": {"this_property": ["Our DFT code, r²SCAN single point (6 atoms, 100 k-points): 4 s on 4 vCPUs (AMD EPYC).", "Our DFT code, HSE06 single point (6 atoms, 108 k-points): 10 s on 16 vCPUs (AMD EPYC).", "Our DFT code, r²SCAN single point with band energies (6 atoms, 216 k-points, bands at 4 k-points): 6 s on 4 vCPUs (AMD EPYC).", "Our DFT code, r²SCAN DFPT Γ-point phonons, permittivity and Born charges with their ground state (6 atoms, 150 k-points, further k-points of its own for the field's response): 30 s on 4 vCPUs (AMD EPYC).", "pydefect, finite-size charge corrections, 96 runs: 2 to 4 s each on 4 vCPUs, summing to 3.8 min.", "Its runs, timed or not, include those on the perfect crystal, and any on an element, but not those behind its hull of competing phases."]}}